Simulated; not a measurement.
{"formula": "C8H24AlGe2P", "space_group": "P-1", "property": "spin–orbit splittings at the band edges", "method": {"name": "r²SCAN with spin–orbit coupling", "program": "dft", "known_error": "In our tests on 11 semiconductors with no atom heavier than tellurium, r²SCAN's split-off energies were typically 5% under the measured ones (in Carrier and Wei, arXiv:cond-mat/0403409), while its gaps are usually too narrow, and its spin splittings have had only one test against measurement (Sakano et al., arXiv:1205.3005)."}, "notes": ["The bands, and so the gap, were made self-consistent with spin–orbit coupling, with no atom moved.", "The crystal has an inversion, which with time reversal keeps every level twofold, so no band's spins are split.", "Coordinates of k are in the reciprocal axes of the conventional cell.", "The remaining notes are on the crystal's structure and ground state.", "In a crystal of molecules, the gap in r²SCAN+rVV10 was typically 35 to 45% narrower than by G₀W₀ in our tests."], "structure": {"cell": {"a": 9.038, "b": 9.502, "c": 9.503, "alpha": 78.67, "beta": 78.74, "gamma": 64.3}, "sites": [["Al", "2i", 0.0279, 0.1379, 0.0754], ["Ge", "2i", 0.1851, 0.1421, 0.6617], ["Ge", "2i", 0.2716, 0.6907, 0.2328], ["C", "2i", 0.117, 0.18, 0.4701], ["C", "2i", 0.1545, 0.686, 0.8341], ["C", "2i", 0.2234, 0.3213, 0.6892], ["C", "2i", 0.2536, 0.125, 0.0678], ["C", "2i", 0.2573, 0.4872, 0.28], ["C", "2i", 0.3236, 0.7429, 0.4009], ["C", "2i", 0.3861, 0.9488, 0.6815], ["C", "2i", 0.4463, 0.6844, 0.0747], ["P", "2i", 0.0227, 0.8809, 0.1624], ["H", "2i", -0.0098, 0.7076, 0.542], ["H", "2i", 0.1074, 0.4261, 0.6965], ["H", "2i", 0.0852, 0.0871, 0.4522], ["H", "2i", 0.1265, 0.6763, 0.7304], ["H", "2i", 0.1692, 0.575, 0.9033], ["H", "2i", 0.1673, 0.487, 0.3749], ["H", "2i", 0.217, 0.1865, 0.3871], ["H", "2i", 0.2789, 0.2966, 0.7882], ["H", "2i", 0.2492, 0.2438, 0.0564], ["H", "2i", 0.2207, 0.7704, 0.4875], ["H", "2i", 0.2214, 0.4593, 0.1895], ["H", "2i", 0.3071, 0.0623, 0.1679], ["H", "2i", 0.2743, 0.6931, 0.8142], ["H", "2i", 0.307, 0.3448, 0.5977], ["H", "2i", 0.3564, 0.8435, 0.3688], ["H", "2i", 0.342, 0.067, -0.0212], ["H", "2i", 0.3795, 0.8574, 0.6325], ["H", "2i", 0.3781, 0.3952, 0.3034], ["H", "2i", 0.404, 0.9066, 0.7948], ["H", "2i", 0.4242, 0.655, 0.9779], ["H", "2i", 0.4366, 0.4055, 0.892], ["H", "2i", 0.43, 0.642, 0.4419], ["H", "2i", 0.455, 0.7977, 0.0505], ["H", "2i", 0.4923, -0.0276, 0.6264]], "relaxed_in": "r²SCAN+rVV10", "starting_structure": "a calculated one from the Materials Project"}, "values": {"r²SCAN_gap_without_the_coupling_eV": 4.2, "r²SCAN_gap_with_the_coupling_eV": 4.2, "valence_top_at": "Γ", "conduction_bottom_at": "zone-boundary point k = (0, 0.5, 0.5)", "valence_spin_splitting_meV": 0, "valence_spin_splitting_coefficient_α_eV_Å": 0, "conduction_spin_splitting_meV": 0, "conduction_spin_splitting_coefficient_α_eV_Å": 0}, "ground_state": {"method": "r²SCAN+rVV10", "program": "dft", "energy_above_hull_meV_per_atom": 81, "magnetic_order": "none"}, "notes_on_the_results": {"notes": ["Without the coupling, neither edge is a threefold level that lies clear of the other bands, so no split-off energy is given."]}, "run_times": {"this_property": ["r²SCAN single point, 2 runs (72 atoms): 15 s (18 k-points) and 30 s (60 k-points) on 16 vCPUs (Intel Xeon).", "r²SCAN single point with band energies, 2 runs (72 atoms, 18 k-points): 37 s (bands at 45 k-points) and 48 s (bands at 95 k-points) on 16 vCPUs (Intel Xeon).", "r²SCAN+SOC single point with band energies (72 atoms, 18 k-points, with a search for the band edges over many further k-points): 37 s on 16 vCPUs (Intel Xeon).", "Together these used 45 vCPU-minutes."]}}